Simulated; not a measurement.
{"formula": "K4CuAgSb2", "space_group": "C2/m", "property": "spin–orbit splittings at the band edges", "method": {"name": "r²SCAN with spin–orbit coupling", "program": "dft", "known_error": "In our tests on 11 semiconductors with no atom heavier than tellurium, r²SCAN's split-off energies were typically 5% under the measured ones (in Carrier and Wei, arXiv:cond-mat/0403409), while its gaps are usually too narrow, and its spin splittings have had only one test against measurement (Sakano et al., arXiv:1205.3005)."}, "notes": ["The bands, and so the gap, were made self-consistent with spin–orbit coupling, with no atom moved.", "The crystal has an inversion, which with time reversal keeps every level twofold, so no band's spins are split.", "Coordinates of k are in the reciprocal axes of the conventional cell.", "The remaining notes are on the crystal's structure and ground state.", "The gap in r²SCAN+rVV10 is typically 20 to 30% too narrow, by our tests."], "values": {"r²SCAN_gap_without_the_coupling_eV": 1.37, "r²SCAN_gap_with_the_coupling_eV": 1.35, "valence_top_at": "zone-boundary point k = (0, 1, 0)", "conduction_bottom_at": "Γ", "valence_spin_splitting_meV": 0, "valence_spin_splitting_coefficient_α_eV_Å": 0, "conduction_spin_splitting_meV": 0, "conduction_spin_splitting_coefficient_α_eV_Å": 0}, "structure": {"cell": {"a": 8.104, "b": 10.415, "c": 6.156, "beta": 91.94}, "sites": [["K", "8j", 0.1491, 0.3294, 0.251], ["Cu", "2a", 0, 0, 0], ["Ag", "2c", 0, 0, 0.5], ["Sb", "4i", 0.2573, 0, 0.2369]], "relaxed_in": "r²SCAN+rVV10", "starting_structure": "a calculated one from the Open Quantum Materials Database"}, "ground_state": {"method": "r²SCAN+rVV10", "program": "dft", "energy_above_hull_meV_per_atom": 16, "magnetic_order": "none"}, "notes_on_the_results": {"notes": ["Without the coupling, neither edge is a threefold level that lies clear of the other bands, so no split-off energy is given."]}, "run_times": {"this_property": ["r²SCAN single point, 2 runs (8 atoms): 8 s (36 k-points) and 18 s (144 k-points) on 4 vCPUs (AMD EPYC).", "r²SCAN single point with band energies, 2 runs (8 atoms, 36 k-points): 11 s (bands at 19 k-points) and 22 s (bands at 91 k-points) on 4 vCPUs (AMD EPYC).", "r²SCAN+SOC single point with band energies (8 atoms, 36 k-points, with a search for the band edges over many further k-points): 11 s on 16 vCPUs (AMD EPYC).", "Together these used 6.9 vCPU-minutes."]}}